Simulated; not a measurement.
{"formula": "La4AcN5", "space_group": "Immm", "property": "band gap", "method": {"name": "HSE06, without phonons or spin–orbit coupling, but for the values that name the coupling", "program": "dft", "known_error": "In our tests on 27 semiconductors to which it gave under 1 eV, HSE06 missed the measured gap by 0.2 eV on average."}, "notes": ["The change that spin–orbit coupling makes to the gap is from HSE06 made self-consistent with it.", "In our tests on 16 gaps under 4 eV, HSE06 with the coupling was 0.2 eV narrower than measured on average, and it can be 1 eV narrower in an ionic crystal.", "Coordinates of k are in the reciprocal axes of the conventional cell."], "structure": {"cell": {"a": 3.781, "b": 5.353, "c": 18.934}, "sites": [["La", "4i", 0, 0, 0.2005], ["La", "4i", 0, 0, 0.3977], ["Ac", "2a", 0, 0, 0], ["N", "2d", 0.5, 0, 0.5], ["N", "4j", 0.5, 0, 0.1057], ["N", "4j", 0.5, 0, 0.3025]], "relaxed_in": "r²SCAN", "starting_structure": "a calculated one from the Alexandria database"}, "values": {"band_gap_eV": 0.62, "gap_type": "direct", "valence_top_at": "zone-boundary point k = (0, 0, 1)", "conduction_bottom_at": "zone-boundary point k = (0, 0, 1)", "least_direct_gap_eV": 0.62, "band_gap_with_spin_orbit_eV": 0.47, "least_direct_gap_with_spin_orbit_eV": 0.47}, "ground_state": {"method": "r²SCAN", "program": "dft", "energy_above_hull_meV_per_atom": 18, "band_gap_eV": 0.08, "band_gap_with_spin_orbit_eV": 0.0, "magnetic_order": "none"}, "notes_on_the_results": {"notes": ["The conduction bands are as low at the zone-boundary point k = (0.5, 0, 0.5), to within 0.01 eV.", "The remaining notes are on the crystal's structure and ground state.", "Spin–orbit coupling takes the ground state's density of states at the Fermi level from 0.00 to 0.03 per eV per atom."]}, "run_times": {"this_property": ["HSE06 single point with band energies, 4 runs (10 atoms): from 33 s (64 k-points, bands at 4 k-points) to 43 s (100 k-points, bands at 2 k-points) on 16 vCPUs (Intel Xeon), summing to 2.5 min.", "HSE06+SOC single point with band energies, 2 runs (10 atoms, 64 k-points): 7.8 min (bands at 1 k-point) and 15 min (bands at 4 k-points) on 32 vCPUs.", "Together these used 13 vCPU-hours."]}}